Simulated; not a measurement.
{"formula": "La3Ta2N6", "space_group": "I4/mmm", "property": "core-level binding energy in X-ray photoemission", "of": {"line": "Ta 4f7/2"}, "method": {"name": "HSE06 without the valence electrons' spin–orbit coupling, with a core electron lifted to the Fermi level on one atom in a supercell of 44 atoms, and the valence electrons relaxed (ΔSCF)", "program": "dft", "known_error": "In our tests without moments, this calculation in HSE06 put 15 measured lines of elements past Ti too low by 0.4 to 2.8 eV, so only differences between one element's crystals should be set against measurements."}, "notes": ["By the DFT code's own estimate, its PAW data for the atom with the hole could move these energies by up to 0.25 eV.", "The energies are the calculation's own, with no measured line to set their scale. In the supercell, the DFT code's search for a lower state of the electrons was off. Satellites, vibrations and surfaces are left out."], "structure": {"cell": {"a": 4.07, "c": 20.177}, "sites": [["La", "2a", 0, 0, 0], ["La", "4e", 0, 0, 0.1805], ["Ta", "4e", 0, 0, 0.3988], ["N", "4e", 0, 0, 0.3024], ["N", "8g", 0, 0.5, 0.0861]], "relaxed_in": "r²SCAN", "starting_structure": "a measured one from the Crystallography Open Database"}, "values": {"binding_energy_from_the_fermi_level_eV": 23.85, "counted_from": "the Fermi level"}, "ground_state": {"method": "r²SCAN", "program": "dft", "energy_above_hull_meV_per_atom": 0, "magnetic_order": "none"}, "notes_on_the_results": {"notes": ["The same calculation in plain r²SCAN gives 24.29 eV. Part of that difference is the core's own, and alike in all of the element's crystals."]}, "run_times": {"this_property": ["HSE06 single point (11 atoms, 180 k-points): 42 s on 16 vCPUs (AMD EPYC).", "HSE06 ΔSCF core-level binding energy from a ground state and a spin-polarised core-hole run (44 atoms, 45 k-points): 43 min on 32 vCPUs (Intel Xeon).", "r²SCAN single point (11 atoms, 180 k-points): 12 s on 4 vCPUs (AMD EPYC).", "r²SCAN ΔSCF core-level binding energy from a ground state and a spin-polarised core-hole run (44 atoms, 45 k-points): 2.9 min on 16 vCPUs (AMD EPYC).", "Together these used 24 vCPU-hours."]}}